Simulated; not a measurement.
{"formula": "Cu6TaNbS8", "space_group": "P-4m2", "property": "shifts of the vibrations at Γ with pressure", "method": {"name": "harmonic modes at Γ, from force constants by perturbation theory in r²SCAN, in cells with 2% less and more volume, with the shape and atoms relaxed", "program": "The DFT code, with our own scripts for the modes and their slopes", "known_error": "In our tests on 14 insulators without moments, half of 62 measured slopes, all under 10 cm⁻¹ per GPa, were met within 0.4, and nine in ten within 1.1."}, "notes": ["A Grüneisen parameter is −d ln ν/d ln V, and a slope is that times the frequency over the bulk modulus, both at zero pressure and 0 K.", "Under 50 cm⁻¹ neither a Grüneisen parameter nor a slope counts as a value, since a small error in the forces can change them much.", "In our tests, two codes' Grüneisen parameters differed by up to 0.15 for lines above 170 cm⁻¹, and mostly by up to 0.4 for those from 90 to 150, and none under 90 was compared. For a line near 90 cm⁻¹ that pressure softens fast, they were −5.9 and −4.4.", "Polar modes are taken at their transverse frequencies.", "The values leave out spin–orbit coupling.", "The remaining notes are on the crystal's structure and ground state.", "r²SCAN puts Cu's and Ag's filled d levels too high, so such a compound's gap is typically 0.6 to 1.1 eV too narrow, and can close."], "structure": {"cell": {"a": 7.763, "c": 5.489}, "sites": [["Cu", "1a", 0, 0, 0], ["Cu", "1b", 0.5, 0.5, 0], ["Cu", "4i", 0.2495, 0.2495, 0.5], ["Ta", "1c", 0.5, 0.5, 0.5], ["Nb", "1d", 0, 0, 0.5], ["S", "4j", 0.243, 0, 0.2569], ["S", "4k", 0.2574, 0.5, 0.2575]], "relaxed_in": "r²SCAN", "starting_structure": "a calculated one from the Materials Project"}, "values": {"highest_mode_slope_cm-1_per_GPa": 0.9, "highest_mode_gruneisen_parameter": 0.09, "least_gruneisen_parameter_of_modes_from_50_cm-1": -0.06, "modes": [{"frequency_cm-1": 44, "symmetry": "A2", "allowed_in": "neither Raman nor infrared", "gruneisen_parameter": null, "slope_cm-1_per_GPa": null, "kinetic_energy_and_motion": "Cu 75%, S 25%"}, {"frequency_cm-1": 67, "symmetry": "B2", "allowed_in": "Raman and infrared", "gruneisen_parameter": 0.1, "slope_cm-1_per_GPa": 0.1, "kinetic_energy_and_motion": "Cu 42%, Ta 23%, S 21%"}, {"frequency_cm-1": 79, "symmetry": "E", "allowed_in": "Raman and infrared", "gruneisen_parameter": 0.4, "slope_cm-1_per_GPa": 0.7, "kinetic_energy_and_motion": "Cu 85%"}, {"frequency_cm-1": 86, "symmetry": "A2", "allowed_in": "neither Raman nor infrared", "gruneisen_parameter": 0.2, "slope_cm-1_per_GPa": 0.5, "kinetic_energy_and_motion": "Cu 91%"}, {"frequency_cm-1": 86, "symmetry": "E", "allowed_in": "Raman and infrared", "gruneisen_parameter": 0.2, "slope_cm-1_per_GPa": 0.5, "kinetic_energy_and_motion": "Cu 90%"}, {"frequency_cm-1": 94, "symmetry": "E", "allowed_in": "Raman and infrared", "gruneisen_parameter": 1.1, "slope_cm-1_per_GPa": 2.4, "kinetic_energy_and_motion": "Cu 77%"}, {"frequency_cm-1": 118, "symmetry": "B2", "allowed_in": "Raman and infrared", "gruneisen_parameter": 1.5, "slope_cm-1_per_GPa": 4.0, "kinetic_energy_and_motion": "Cu 77%, Ta 20%"}, {"frequency_cm-1": 119, "symmetry": "E", "allowed_in": "Raman and infrared", "gruneisen_parameter": 1.2, "slope_cm-1_per_GPa": 3.3, "kinetic_energy_and_motion": "Cu 68%, Ta 26%"}, {"frequency_cm-1": 126, "symmetry": "B2", "allowed_in": "Raman and infrared", "gruneisen_parameter": 1.8, "slope_cm-1_per_GPa": 5.2, "kinetic_energy_and_motion": "Cu 83%"}, {"frequency_cm-1": 146, "symmetry": "E", "allowed_in": "Raman and infrared", "gruneisen_parameter": 1.3, "slope_cm-1_per_GPa": 4.6, "kinetic_energy_and_motion": "Cu 32%, Nb 28%, Ta 23%"}, {"frequency_cm-1": 156, "symmetry": "B1", "allowed_in": "Raman", "gruneisen_parameter": 1.3, "slope_cm-1_per_GPa": 4.9, "kinetic_energy_and_motion": "Cu 78%, S 22%"}, {"frequency_cm-1": 176, "symmetry": "A1", "allowed_in": "Raman", "gruneisen_parameter": 1.67, "slope_cm-1_per_GPa": 6.9, "kinetic_energy_and_motion": "Cu 92%"}, {"frequency_cm-1": 182, "symmetry": "B2", "allowed_in": "Raman and infrared", "gruneisen_parameter": 1.53, "slope_cm-1_per_GPa": 6.5, "kinetic_energy_and_motion": "Cu 70%, Ta 18%"}, {"frequency_cm-1": 192, "symmetry": "E", "allowed_in": "Raman and infrared", "gruneisen_parameter": 1.45, "slope_cm-1_per_GPa": 6.5, "kinetic_energy_and_motion": "Cu 59%, Nb 19%, S 18%"}, {"frequency_cm-1": 199, "symmetry": "B2", "allowed_in": "Raman and infrared", "gruneisen_parameter": 1.51, "slope_cm-1_per_GPa": 7.0, "kinetic_energy_and_motion": "Cu 59%, Nb 23%, S 18%"}, {"frequency_cm-1": 211, "symmetry": "A2", "allowed_in": "neither Raman nor infrared", "gruneisen_parameter": 2.17, "slope_cm-1_per_GPa": 10.7, "kinetic_energy_and_motion": "S 75%, Cu 25%"}, {"frequency_cm-1": 226, "symmetry": "E", "allowed_in": "Raman and infrared", "gruneisen_parameter": 1.98, "slope_cm-1_per_GPa": 10.5, "kinetic_energy_and_motion": "S 91%"}, {"frequency_cm-1": 226, "symmetry": "A2", "allowed_in": "neither Raman nor infrared", "gruneisen_parameter": 1.98, "slope_cm-1_per_GPa": 10.5, "kinetic_energy_and_motion": "S 90%"}, {"frequency_cm-1": 229, "symmetry": "E", "allowed_in": "Raman and infrared", "gruneisen_parameter": 1.94, "slope_cm-1_per_GPa": 10.4, "kinetic_energy_and_motion": "S 85%"}, {"frequency_cm-1": 241, "symmetry": "E", "allowed_in": "Raman and infrared", "gruneisen_parameter": 1.23, "slope_cm-1_per_GPa": 6.9, "kinetic_energy_and_motion": "S 81%, Cu 17%"}, {"frequency_cm-1": 241, "symmetry": "B2", "allowed_in": "Raman and infrared", "gruneisen_parameter": 1.22, "slope_cm-1_per_GPa": 6.8, "kinetic_energy_and_motion": "S 81%, Cu 16%"}, {"frequency_cm-1": 245, "symmetry": "B1", "allowed_in": "Raman", "gruneisen_parameter": 1.34, "slope_cm-1_per_GPa": 7.7, "kinetic_energy_and_motion": "S 78%, Cu 22%"}, {"frequency_cm-1": 251, "symmetry": "A1", "allowed_in": "Raman", "gruneisen_parameter": 1.08, "slope_cm-1_per_GPa": 6.3, "kinetic_energy_and_motion": "S 93%"}, {"frequency_cm-1": 253, "symmetry": "B2", "allowed_in": "Raman and infrared", "gruneisen_parameter": 1.17, "slope_cm-1_per_GPa": 6.9, "kinetic_energy_and_motion": "S 89%"}, {"frequency_cm-1": 262, "symmetry": "E", "allowed_in": "Raman and infrared", "gruneisen_parameter": 1.04, "slope_cm-1_per_GPa": 6.3, "kinetic_energy_and_motion": "S 95%"}, {"frequency_cm-1": 269, "symmetry": "B1", "allowed_in": "Raman", "gruneisen_parameter": 1.02, "slope_cm-1_per_GPa": 6.4, "kinetic_energy_and_motion": "S 100%"}, {"frequency_cm-1": 269, "symmetry": "A1", "allowed_in": "Raman", "gruneisen_parameter": 1.02, "slope_cm-1_per_GPa": 6.4, "kinetic_energy_and_motion": "S 100%"}, {"frequency_cm-1": 410, "symmetry": "A1", "allowed_in": "Raman", "gruneisen_parameter": -0.03, "slope_cm-1_per_GPa": -0.3, "kinetic_energy_and_motion": "S 99%; stretches Nb–S"}, {"frequency_cm-1": 414, "symmetry": "B2", "allowed_in": "Raman and infrared", "gruneisen_parameter": 0.07, "slope_cm-1_per_GPa": 0.7, "kinetic_energy_and_motion": "S 81%, Ta 17%; stretches Ta–S"}, {"frequency_cm-1": 415, "symmetry": "E", "allowed_in": "Raman and infrared", "gruneisen_parameter": 0.05, "slope_cm-1_per_GPa": 0.5, "kinetic_energy_and_motion": "S 81%, Ta 17%; stretches Ta–S"}, {"frequency_cm-1": 420, "symmetry": "A1", "allowed_in": "Raman", "gruneisen_parameter": -0.06, "slope_cm-1_per_GPa": -0.6, "kinetic_energy_and_motion": "S 100%; stretches Ta–S"}, {"frequency_cm-1": 434, "symmetry": "B2", "allowed_in": "Raman and infrared", "gruneisen_parameter": 0.12, "slope_cm-1_per_GPa": 1.2, "kinetic_energy_and_motion": "S 66%, Nb 32%; stretches Nb–S"}, {"frequency_cm-1": 435, "symmetry": "E", "allowed_in": "Raman and infrared", "gruneisen_parameter": 0.09, "slope_cm-1_per_GPa": 0.9, "kinetic_energy_and_motion": "S 66%, Nb 32%; stretches Nb–S"}], "bulk_modulus_GPa": 43, "percent_change_of_axes_for_1_percent_of_volume": {"a": 0.33, "c": 0.33}}, "ground_state": {"method": "r²SCAN", "program": "dft", "energy_above_hull_meV_per_atom": 0, "magnetic_order": "none"}, "notes_on_the_results": {"notes": ["A separate calculation of its harmonic spectrum, by frozen waves, found no imaginary mode at its own wavevectors."]}, "run_times": {"this_property": ["r²SCAN relaxation in a fixed cell, 5 runs (16 atoms, 175 k-points): from 14 s (2 steps) to 29 s (3 steps) on 16 vCPUs (AMD EPYC), summing to 1.8 min.", "r²SCAN DFPT Γ-point phonons with their ground state, 3 runs (16 atoms, 48 k-points): 30 to 68 s each on 16 vCPUs, summing to 2.2 min.", "Together these used 64 vCPU-minutes."]}}